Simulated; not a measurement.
{"formula": "Y12Co6Te", "space_group": "Im-3", "property": "orbital make-up of the electronic states", "method": {"name": "r²SCAN, with Löwdin's projections of the states", "program": "our DFT code", "known_error": "In our tests on 61 crystals, our DFT code and VASP agreed within 0.05 eV on a centre and 1 point on a share nine times in ten, but another choice of orbitals often changes a share by 10 to 60% of itself, and typically moves a centre by 0.1 eV, or by 0.3 for an early metal's d and 0.7 for a metal's p."}, "notes": ["Our DFT code projects the states on free atoms' orbitals, made orthogonal by Löwdin's method, and our own script averages over energy, so counts and shares are approximate.", "A shell's centre is the mean energy of the middle 80% of its filled states, over all its element's atoms, and its marks are the means around their 10% and 90% points. Its count includes its share of the bonds, so a formally empty shell has one too.", "Energies are from the Fermi level, and states are counted down to −12 eV, or −17 for Y 4d, Te 5s and Te 5p. A shell may have gaps between its marks, so its centre is a mean and needn't be a level. Weight in a distant band can pull a mark far out, and the centre too.", "Densities of states are of both spins, and are converged to about 5%, except beside narrow peaks and in dips. Those at the Fermi level are averaged over about 0.1 eV, so beside a steep edge they take in its tail.", "The rest of the states lies in shells that aren't named, such as most elements' outer s, or in no orbital, as between the atoms. Most metals' empty p shells aren't projected on, so their neighbours' counts and shares take in part of that weight.", "The d shell of Y is wide enough to take in part of the neighbours' states, so its weight in the filled states and at the Fermi level can be too high.", "These states are calculated without spin–orbit coupling, which would split Te 5p.", "The remaining notes are on the crystal's structure and ground state.", "r²SCAN can give a metal moments that are too large, or that the real one lacks, and can choose the wrong order."], "values": {"filled_shells": {"Y 4d": {"electrons_per_atom": 2.1, "centre_eV": -1.55, "lower_mark_eV": -3.4, "upper_mark_eV": -0.3}, "Co 3d": {"electrons_per_atom": 7.9, "centre_eV": -1.82, "lower_mark_eV": -3.0, "upper_mark_eV": -0.7}, "Te 5s": {"electrons_per_atom": 1.7, "centre_eV": -12.55, "lower_mark_eV": -12.6, "upper_mark_eV": -11.8}, "Te 5p": {"electrons_per_atom": 4.6, "centre_eV": -4.38, "lower_mark_eV": -5.0, "upper_mark_eV": -2.5}}, "states_at_the_fermi_level_per_eV_per_atom": 0.57, "mean_states_per_eV_per_atom_in_ranges_from_the_fermi_level": {"−1.5 to 0 eV": 1.19, "−0.3 to 0 eV": 0.74, "0 to 0.3 eV": 0.64, "0 to 1.5 eV": 1.06}, "shares_at_the_fermi_level_percent": {"Y 4d": 59, "Co 3d": 24, "Te 5p": 1, "the rest": 15}, "states_at_the_fermi_level_per_eV_per_atom_of_its_element": {"Y 4d": 0.54, "Co 3d": 0.43, "Te 5s": 0.028, "Te 5p": 0.13}}, "structure": {"cell": {"a": 9.754}, "sites": [["Y", "24g", 0, 0.1959, 0.306], ["Co", "12e", 0.1109, 0, 0.5], ["Te", "2a", 0, 0, 0]], "relaxed_in": "r²SCAN", "starting_structure": "a calculated one from the Alexandria database"}, "ground_state": {"method": "r²SCAN", "program": "our DFT code", "energy_above_hull_meV_per_atom": 31, "magnetic_order": "ferromagnetic"}, "notes_on_the_results": {"notes": ["Within 1.5 eV of the Fermi level the density of states, per eV and atom and averaged over about 0.1 eV, is highest (1.83) at −1.45 eV. It stays above half of that from −2.58 to −0.43 eV, which reaches beyond those 1.5 eV. Within 1.5 eV of the Fermi level it is lowest (0.40) at +0.45 eV."]}, "run_times": {"this_property": ["Our DFT code, r²SCAN single point with density of states (19 atoms, 5×5×5 k-mesh, 10×10×10 k-mesh for the density of states, spin-polarised): 2.0 min on 16 vCPUs (Intel Xeon)."]}}